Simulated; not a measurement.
{"formula": "ScSbO4", "space_group": "Cmmm", "property": "Seebeck coefficient against doping and temperature", "of": {"carriers": "holes"}, "method": {"name": "Boltzmann equation at a constant relaxation time, on HSE06's bands with spin–orbit coupling, as our own script fitted them to its levels and r²SCAN's", "program": "The DFT code and BoltzTraP2 26.3.1", "known_error": "In our only tests with gaps over 1 eV in r²SCAN, on three oxides and TiCoSb, whose gaps reach 2.2 eV, it fell short of all 14 measured coefficients, typically by a third."}, "notes": ["BoltzTraP2 interpolated the bands from 151 k-points that symmetry leaves distinct, and misses further points near the edges by about 1 meV.", "Each mass is that of one parabolic band with as many holes and the same conductivity or Seebeck coefficient.", "The values without an axis are for grains of all orientations side by side.", "While one sign of carrier conducts, the coefficient depends on how the relaxation time changes with energy, and not on its length. The second set of values has scattering in proportion to the density of states, which in doped crystals missed measurements by more, nearly always falling short, and sometimes had the wrong sign.", "Doping only moves the Fermi level in the static crystal's bands, which is crude at 10²¹ per cm³. Phonon drag and polarons are left out, and whether the crystal can be so doped or so heated isn't calculated.", "The remaining notes are on the crystal's structure and ground state.", "The gap in r²SCAN is typically 20 to 30% too narrow, by our tests."], "caution": "Some of these results are doubtful; see the notes after them.", "values": {"net_doping_per_cm3": [1e+18, 1e+19, 1e+20, 1e+21], "seebeck_coefficient_microvolt_per_K": {"300 K": [561, 364, 177, 53], "600 K": [654, 456, 262, 102], "900 K": [713, 515, 319, 147]}, "seebeck_coefficient_with_scattering_by_density_of_states_microvolt_per_K": {"300 K": [508, 312, 133, 23], "600 K": [597, 399, 207, 52], "900 K": [648, 450, 255, 81]}, "seebeck_coefficient_by_axis_microvolt_per_K": {"a": {"300 K": [558, 361, 174, 48], "600 K": [647, 449, 255, 94], "900 K": [704, 506, 310, 137]}, "b": {"300 K": [562, 366, 180, 54], "600 K": [656, 458, 264, 102], "900 K": [713, 515, 319, 144]}, "c": {"300 K": [562, 365, 179, 57], "600 K": [659, 462, 268, 111], "900 K": [724, 526, 330, 160]}}, "conductivity_over_relaxation_time_1e18_per_ohm_m_s": {"300 K": [0.016, 0.16, 1.6, 13], "600 K": [0.015, 0.15, 1.5, 13], "900 K": [0.014, 0.13, 1.3, 12]}, "conductivity_over_relaxation_time_by_axis_1e18_per_ohm_m_s": {"a": {"300 K": [0.018, 0.18, 1.8, 14], "600 K": [0.016, 0.16, 1.6, 13], "900 K": [0.014, 0.14, 1.4, 12]}, "b": {"300 K": [0.016, 0.16, 1.6, 14], "600 K": [0.015, 0.15, 1.5, 14], "900 K": [0.014, 0.14, 1.4, 13]}, "c": {"300 K": [0.014, 0.14, 1.3, 12], "600 K": [0.013, 0.13, 1.3, 12], "900 K": [0.012, 0.12, 1.2, 11]}}, "fermi_level_below_the_valence_band_top_eV": {"300 K": [-0.1, -0.04, 0.03, 0.19], "600 K": [-0.27, -0.15, -0.02, 0.18], "900 K": [-0.45, -0.27, -0.09, 0.15]}, "conductivity_mass_in_electron_masses": {"300 K": [1.8, 1.8, 1.8, 2.1], "600 K": [1.9, 1.9, 1.9, 2.2], "900 K": [2.1, 2.1, 2.1, 2.4]}, "seebeck_mass_in_electron_masses": {"300 K": [1.7, 1.7, 1.7, 1.8], "600 K": [1.7, 1.7, 1.7, 1.9], "900 K": [1.8, 1.8, 1.8, 2.0]}, "highest_power_factor_over_relaxation_time_1e10_W_per_m_K2_s": {"300 K": 5.2, "600 K": 14, "900 K": 26}, "doping_at_that_power_factor_per_cm3": {"300 K": 2e+20, "600 K": 6e+20, "900 K": 1e+21}, "seebeck_coefficient_at_that_power_factor_microvolt_per_K": {"300 K": 137, "600 K": 135, "900 K": 147}, "gap_of_these_bands_eV": 3.46}, "structure": {"cell": {"a": 6.598, "b": 6.88, "c": 3.136}, "sites": [["Sc", "2a", 0, 0, 0], ["Sb", "2c", 0.5, 0, 0.5], ["O", "4h", 0.205, 0, 0.5], ["O", "4i", 0, 0.3129, 0]], "relaxed_in": "r²SCAN", "starting_structure": "a calculated one, made by putting other elements into a structure from the Materials Project or the Crystallography Open Database and relaxing it with the learned potential PET-OMat"}, "ground_state": {"method": "r²SCAN", "program": "dft", "energy_above_hull_meV_per_atom": 0, "magnetic_order": "none"}, "notes_on_the_results": {"notes": ["The bands are r²SCAN's, corrected by a fit to HSE06's own levels at 67 k-points. Near the edges the fit misses a point that is left out of it by about 2 meV, on average.", "The bands have a gap of 3.46 eV, against a gap of 2.36 eV in r²SCAN with spin–orbit coupling.", "Within 0.3 eV of their top, the valence bands have maxima at Γ (one valley).", "The highest power factor is sought among the dopings of 10¹⁷ to 10²¹ per cm³ that give the coefficient the carriers' own sign, and leave the Fermi level within 0.5 eV of the gap. At 900 K it is still rising at one of those limits."]}, "run_times": {"this_property": ["r²SCAN+SOC single point with band energies (6 atoms, 128 k-points, bands at 97 k-points): 8 s on 16 vCPUs (AMD EPYC).", "r²SCAN+SOC single point with band energies, 3 runs (6 atoms, 128 k-points): from 11 s (bands at 29 k-points) to 15 s (bands at 49 k-points) on 4 vCPUs (AMD EPYC), summing to 38 s.", "Gaussian-process model of a hybrid's correction to the bands, 3 runs: 1 to 2 s each on 4 vCPUs (AMD EPYC), summing to 4 s.", "HSE06+SOC single point with band energies, 2 runs (6 atoms, 64 k-points, light settings): 22 s (bands at 20 k-points) and 24 s (bands at 28 k-points) on 16 vCPUs (AMD EPYC).", "BoltzTraP2, band interpolation and Boltzmann transport (6 atoms, 5 bands, 151 irreducible k-points): 7 s on 4 vCPUs (AMD EPYC).", "BoltzTraP2, band interpolation and search for valleys (6 atoms, 5 bands, 151 irreducible k-points): 4 s on 4 vCPUs (AMD EPYC).", "Together these used 18 vCPU-minutes."]}}